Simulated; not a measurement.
{"formula": "Ge3N4", "space_group": "Fd-3m", "property": "electric field gradients and quadrupole couplings", "method": {"name": "r²SCAN", "program": "dft", "known_error": "In our tests on 74 crystals, 83 quadrupole couplings of various elements lay typically 10% from the measured ones, and within 25% four times in five, though small ones can be far off."}, "notes": ["The gradients are for atoms at rest. Vzz is the tensor's principal value of largest size. A coupling is the size of eQVzz/h, for the isotope's tabulated quadrupole moment Q (Stone, IAEA, INDC(NDS)-0833, 2021). A site's number counts its element's sites in the structure's order.", "The remaining notes are on the crystal's structure and ground state.", "The gap in r²SCAN is typically 20 to 30% too narrow, by our tests."], "caution": "The crystal's structure or ground state is in some doubt; see the notes after the results.", "values": {"sites": {"Ge1": {"Vzz_1e21_V_per_m2": 0.0}, "Ge2": {"Vzz_1e21_V_per_m2": -0.016, "asymmetry": 0.0, "isotope": "73Ge", "quadrupole_coupling_size_MHz": 0.075, "highest_NQR_line_MHz": 0.012}, "N": {"Vzz_1e21_V_per_m2": 4.2, "asymmetry": 0.0, "Vzz_axis": "along ⟨111⟩ (towards a neighbouring Ge)", "isotope": "14N", "quadrupole_coupling_size_MHz": 2.08, "highest_NQR_line_MHz": 1.56}}}, "structure": {"origin_choice": 2, "cell": {"a": 8.215}, "sites": [["Ge", "8a", 0.125, 0.125, 0.125], ["Ge", "16d", 0.5, 0.5, 0.5], ["N", "32e", 0.2581, 0.2581, 0.2581]], "relaxed_in": "r²SCAN", "starting_structure": "a calculated one from the Materials Project"}, "ground_state": {"method": "r²SCAN", "program": "dft", "energy_above_hull_meV_per_atom": 108, "magnetic_order": "none"}, "notes_on_the_results": {"notes": ["By Löwdin's projections, N's p orbital along the axis of Vzz holds 1.35 electrons, and the two across it 1.51 each on average. These counts move charge from anions to cations, so they compare only between sites with like neighbours, and to about 0.03 electron. So small an imbalance says little about the gradient.", "The remaining notes are on the crystal's structure and ground state.", "The crystal lies 108 meV per atom above another structure of this formula, one from the Materials Project in space group P31c."]}, "run_times": {"this_property": ["r²SCAN single point with electric field gradients (14 atoms, 7×7×7 k-mesh): 5 s on 4 vCPUs (Intel Xeon).", "r²SCAN single point (14 atoms, 7×7×7 k-mesh): 6 s on 4 vCPUs (Intel Xeon).", "Together these used 44 vCPU-seconds."]}}